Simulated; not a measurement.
{"formula": "GeSiS4", "space_group": "I-4", "property": "point defect", "of": {"defect": "F on S's site"}, "method": {"name": "r²SCAN supercell at one k-point, searched from several starting structures in PBEsol, corrected for its size, and set against HSE06's band edges", "program": "VASP 6.6.1, with our DFT code for the band edges and the permittivity, and pydefect 0.10.1 for the correction", "known_error": "Twenty donors' levels were 0.15 eV from measured ones on average, but the seven deeper than 0.1 eV were 0.4 off and the worst 1.4; formation energies were 0.5 eV off for Schottky and Frenkel pairs, nearly all in halides, and a like calculation of neutral oxygen vacancies was 0.8 eV off."}, "notes": ["Charges from +1 to −1 were calculated, in a supercell of 48 atoms whose images lie 11.2 Å apart. There, at one mean-value k-point, away from Γ, VASP relaxed nine defect structures with PBEsol, and then, with r²SCAN, the best at each charge that the defect held. A relaxation stops, often at its first step in the second functional, once it is predicted to gain under 4 meV more in the first or 8 meV in the second, and that gain is counted. One that runs out of steps may have up to 50 meV left. The size correction (after Kumagai and Oba) uses a static permittivity of 7.2 to 8.6 by axis.", "The remaining notes are on the crystal's structure and ground state.", "The gap in r²SCAN is typically 20 to 30% too narrow, by our tests."], "caution": "Some of these results are doubtful; see the notes after them.", "structure": {"cell": {"a": 5.616, "c": 8.853}, "sites": [["Ge", "2a", 0, 0, 0], ["Si", "2c", 0, 0.5, 0.25], ["S", "8g", 0.223, 0.2591, 0.1288]], "relaxed_in": "r²SCAN", "starting_structure": "a calculated one from the Alexandria database"}, "values": {"host_band_gap_eV": 3.58, "stable_charges": [1, 0, -1], "transition_levels": [{"charges": "+1/0", "above_valence_band_eV": 1.74, "below_conduction_band_eV": 1.84}, {"charges": "0/-1", "above_valence_band_eV": 2.1, "below_conduction_band_eV": 1.48}], "formation_energy_with_fermi_level_at_valence_band_top_eV": {"+1": -0.48, "0": 1.26, "-1": 3.36}, "formation_energy_with_fermi_level_in_mid_gap_eV": 1.26, "growth_for_these_energies": {"favours_the_defect": "most", "chemical_potentials_from_elements_at_0_K_eV": {"F": -3.96, "S": -0.6}, "in_equilibrium_with": ["the phases into which the crystal would decompose, in its place", "elemental Ge", "solid SiF₄ from the Materials Project"]}, "unpaired_electrons": {"+1": 0, "0": 1, "-1": 0}, "capture_of_a_carrier": {"charge_before": 1, "captures": "electron", "zero_phonon_line_eV": 1.84, "relaxation_energy_eV": 0.87, "mean_phonon_energy_meV": 28, "huang_rhys_factor": null, "classical_barrier_to_nonradiative_capture_eV": 0.27, "emission_peak_if_radiative_eV": 0.97, "emission_width_at_300_K_eV": 0.52}}, "ground_state": {"method": "r²SCAN", "program": "our DFT code", "energy_above_hull_meV_per_atom": 9, "magnetic_order": "none"}, "notes_on_the_results": {"notes": ["Aligned by the mean electrostatic potential, HSE06's valence-band top lies 0.46 eV below r²SCAN's, and its conduction-band bottom 0.30 eV above r²SCAN's, whose gap is 2.82 eV with the supercell's settings. Unless it is said below, a deep level stays put while those edges move, so its depth changes by that edge's shift.", "At a charge of +1, it has 1 Si at 1.61 Å, where S had 1 Si at 2.13 Å and 1 Ge at 2.23 Å (of which 1 Ge is now 3.69 Å away), and lies 0.6 Å off the site, and one Ge atom has moved 1.2 Å away from the defect's site. At a charge of 0, with one unpaired electron and 63% of the atoms' spin on one Ge and one S, it has 1 Si at 1.63 Å, where S had 1 Si at 2.13 Å and 1 Ge at 2.23 Å (of which 1 Ge is now 2.73 Å away), and lies 0.7 Å off the site. At a charge of −1, it has 1 Si at 1.61 Å, where S had 1 Si at 2.13 Å and 1 Ge at 2.23 Å (of which 1 Ge is now 2.79 Å away), and lies 1.0 Å off the site.", "These energies put the crystal 9 meV per atom above its competing phases of other formulas, which is within the functional's error, so it is taken as level with them, which narrows the chemical potentials' range or fixes them.", "At a charge of +1 the defect can capture an electron from the conduction-band bottom, which frees 1.84 eV. The atoms then move, by 10.7 amu^½ Å in mass-weighted distance, and give 0.87 eV to phonons, so the emission peaks at 0.97 eV. Of that relaxation, 0.09 eV is the correction for the cell's size, mostly for the ions' polarisation beyond it. The motion and its forces are only those within the cell. By the forces that set off that motion, the phonons' mean energy is 28 meV, and so the Huang–Rhys factor is 31. That makes the band 0.37 eV wide at half its height in the cold, and 0.52 eV at 300 K. The two states' parabolas cross 0.27 eV up, which is the classical barrier to capture without light. Any error in HSE06's gap passes into these energies. Stiff modes rule the phonons' mean energy, and far softer ones the atoms' motion, so that Huang–Rhys factor can't be trusted. The electron is taken from its band's edge, though by this method it first traps itself in this crystal, by perhaps 0.25 eV, which would lower the zero-phonon line by as much. In our tests in GaN, this method's emission peaks were 0.15 to 0.9 eV too low.", "F₂ is taken as no richer than at 1000 K and 1 bar, and all else is at 0 K. With the Fermi level less than 0.48 eV above the valence-band top, or less than 0.22 eV below the conduction-band bottom, its energy is below zero, so it would form until it had pushed the Fermi level back.", "Only the nearest neighbours are listed, so longer bonds may be left out. HSE06 often makes so wide a gap too narrow, by a few tenths of an eV or, in the widest, by over 2 eV, so levels may lie further from one edge or both than is given, and one just inside the true gap may be missed. The edges' error also passes into the formation energies of charged states, and of those with a shallow or localised carrier."]}, "run_times": {"this_property": ["Our DFT code, r²SCAN single point (6 atoms, 4×4×4 k-mesh): 13 s on 4 vCPUs (AMD EPYC 7571).", "Our DFT code, HSE06 single point with band energies (6 atoms, 4×4×4 k-mesh, bands at 2 k-points): 17 s on 16 vCPUs (AMD EPYC).", "Our DFT code, r²SCAN single point with band energies (6 atoms, 5×5×5 k-mesh, bands at 4 k-points): 7 s on 4 vCPUs (AMD EPYC).", "Our DFT code, r²SCAN DFPT Γ-point phonons, permittivity and Born charges with their ground state (6 atoms, 4×4×4 k-mesh, further k-points of its own for the field's response): 29 s on 4 vCPUs (Intel Xeon Platinum 8488C).", "pydefect, finite-size charge corrections, 9 runs: 1 to 3 s each on 4 vCPUs, summing to 17 s.", "Its runs, timed or not, include those on the perfect crystal, and any on an element, but not those behind its hull of competing phases."]}}